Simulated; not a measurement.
{"material": "amorphous Al₇₅B₁₅Si₁₀ oxide", "family": "silicate glasses and oxynitrides", "design": {"base": "Al", "second": "B", "second_percent": 15, "third": "Si", "third_percent": 10, "fourth": null, "fourth_percent": 0, "nitrogen": 0}, "nominal_atomic_percent": {"Al": 29.41, "B": 5.88, "O": 60.78, "Si": 3.92}, "method": "One cell of this glass, which learned potentials quenched from the melt and DFT then relaxed. One cell's values scatter about the glass's. Springs kept the hot anions from pairing. So fast a quench leaves more disorder than a real glass has, and the composition may really crystallise or unmix. VASP then calculated the cells in r²SCAN+rVV10 at one k-point, without spin. A cell counts as relaxed if no force is over 0.15 eV/Å. A learned potential proposes how the ions follow a strain or a field, and directions in which it slides are pinned. That can leave one cell's modulus a fifth too high. The moduli are Voigt's averages, an upper bound. Neighbours are counted within 1.32 times the cation's usual distance to its three nearest anions, and their means are over the cations. The mean bond length averages each kind of bond's median. The formation energy is from the elements' crystals and molecules, whose runs had their own cutoff and k-meshes, with no correction. The electrons' responses are plain r²SCAN's. The spectrum is of independent electrons on a finer mesh, with the empty bands raised by HSE06's shift. Tauc's line is fitted where α is 30,000 to 200,000 per cm, and no gap is given where it ends well below the cells' lowest transitions. The index is at 633 nm, from ε∞ in a finite field, with that spectrum's dispersion.", "check_against_measurements": {"summary": "Against measurements on dense films and bulk glasses of oxides and oxynitrides, this method's mean error, and its root-mean-square error in a change, were: density 1% low and 5% (45 cases); Young's modulus 18% low and 21% (29 cases); index 1% high and 3% (34 cases); dielectric constant κ 3% low and 37% (76 cases); Tauc gap 13% low and 23% (31 cases, and 1 with no value). Over amorphous materials of all sorts, they were 1% high and 2% for 50 bond lengths, and 1% high and 13% for 53 coordination numbers. No formation energy or thermal conductivity was compared.", "properties": {"density": {"bar": "met", "least_change_taken_as_resolved": "12%"}, "Young's modulus": {"bar": "missed, with an error in a change of 21% (23% among films), against a bar of 11% and 64% for predicting no change", "least_change_taken_as_resolved": "26%"}, "refractive index": {"bar": "missed, with an error in a change of 4.1% among films, against a bar of 3.5% and 19% for predicting no change", "least_change_taken_as_resolved": "7%"}, "dielectric constant κ": {"bar": "missed, with an error in a change of 37% (45% among films), against a bar of 15% and 90% for predicting no change", "least_change_taken_as_resolved": "45%"}, "Tauc gap": {"bar": "missed, with an error in a change of 23%, against a bar of 9% and 39% for predicting no change", "least_change_taken_as_resolved": "26%"}, "mean bond length": {"bar": "missed, with an error in a change of 2.7% among films, against a bar of 2% and 22% for predicting no change", "least_change_taken_as_resolved": "4%"}, "mean coordination number": {"bar": "missed, with an error in a change of 13% (15% among films), against a bar of 10% and 69% for predicting no change", "least_change_taken_as_resolved": "17%"}}}, "atoms_in_the_cell": {"Al": 30, "B": 6, "O": 62, "Si": 4}, "density_g_per_cm3": 2.755, "youngs_modulus_gpa": 113.158, "mean_coordination": 4.2, "mean_bond_length_angstrom": 1.742, "formation_energy_ev_per_atom": -3.06, "bulk_modulus_gpa": 81.342, "shear_modulus_gpa": 44.616, "failures": [], "structure_from_the_learned_potential": {"cubic_cell_side_angstrom": 10.597, "positions_angstrom": {"Al": [[4.829, 8.05, 1.115], [3.364, 1.45, 3.539], [6.663, 6.217, 0.76], [1.862, 3.471, 1.329], [8.681, 5.732, 9.351], [0.034, 5.402, 5.405], [0.749, 0.919, 2.677], [4.839, 9.666, 3.692], [8.751, 1.334, 4.699], [4.79, 2.806, 0.665], [5.202, 4.173, 3.306], [0.7, 1.602, 5.409], [2.93, 4.508, 4.722], [0.778, 1.094, 10.38], [1.021, 4.25, 9.338], [4.166, 5.105, 10.109], [1.397, 9.629, 4.827], [9.458, 8.879, 9.332], [4.433, 1.127, 6.415], [0.433, 5.909, 2.915], [7.222, 3.105, 9.545], [5.417, 6.721, 3.64], [6.907, 7.633, 5.874], [7.513, 2.881, 2.145], [9.377, 4.486, 1.039], [10.155, 7.662, 7.071], [8.603, 0.43, 1.666], [8.792, 3.18, 6.857], [8.151, 5.131, 4.22], [3.187, 6.002, 7.705]], "B": [[0.544, 10.445, 7.707], [7.562, 0.406, 9.658], [7.268, 8.9, 2.173], [9.272, 9.096, 5.371], [6.042, 6.221, 8.365], [6.413, 2.935, 5.495]], "O": [[1.266, 2.834, 10.397], [0.377, 7.305, 1.955], [9.095, 4.515, 5.726], [5.349, 2.637, 6.215], [1.888, 0.666, 4.261], [0.498, 4.538, 1.79], [1.476, 5.397, 4.246], [4.294, 5.53, 4.211], [0.477, 0.716, 8.724], [6.461, 6.743, 7.23], [2.993, 8.957, 4.959], [10.128, 4.847, 9.944], [10.582, 8.635, 5.315], [8.723, 10.201, 4.937], [3.096, 1.96, 7.233], [4.828, 6.491, 0.372], [6.543, 3.927, 4.515], [4.257, 1.324, 0.092], [8.099, 9.888, 9.097], [6.548, 9.598, 3.04], [3.395, 7.588, 7.133], [4.777, 5.7, 8.484], [1.057, 0.09, 6.441], [5.755, 2.905, 2.12], [4.346, 10.1, 7.077], [8.167, 4.04, 8.335], [7.981, 1.422, 2.992], [7.593, 2.273, 5.746], [3.491, 4.056, 0.89], [4.53, 8.032, 2.844], [7.421, 0.483, 0.439], [5.611, 3.786, 10.062], [1.972, 0.116, 0.56], [6.036, 5.54, 2.36], [3.062, 4.654, 6.56], [9.296, 7.234, 8.644], [8.164, 3.185, 0.49], [3.902, 0.097, 2.398], [10.315, 9.109, 0.215], [6.882, 6.136, 9.456], [10.213, 1.062, 1.216], [6.698, 8.008, 1.268], [8.697, 9.195, 2.139], [0.559, 9.707, 2.862], [0.938, 3.564, 7.78], [3.784, 3.185, 3.839], [7.212, 1.5, 8.913], [8.564, 8.179, 6.175], [8.526, 4.193, 2.729], [9.695, 6.107, 4.029], [4.156, 9.277, 0.193], [5.388, 8.446, 5.319], [2.51, 5.286, 9.247], [7.03, 6.599, 4.461], [9.82, 1.887, 6.325], [0.534, 6.281, 6.79], [10.309, 1.66, 3.914], [4.56, 0.624, 4.669], [1.626, 3.117, 5.396], [2.055, 2.102, 2.339], [0.037, 9.16, 7.954], [8.401, 5.913, 0.634]], "Si": [[10.373, 8.746, 1.772], [3.987, 8.777, 6.253], [3.56, 0.049, 0.753], [2.235, 3.239, 6.918]]}}, "structure_relaxed_by_dft": {"cubic_cell_side_angstrom": 10.605, "positions_angstrom": {"Al": [[4.84, 8.056, 1.106], [3.361, 1.453, 3.543], [6.669, 6.218, 0.765], [1.862, 3.472, 1.337], [8.694, 5.745, 9.37], [0.019, 5.428, 5.405], [0.754, 0.914, 2.678], [4.848, 9.684, 3.683], [8.759, 1.349, 4.712], [4.789, 2.815, 0.672], [5.207, 4.18, 3.304], [0.707, 1.602, 5.408], [2.932, 4.5, 4.723], [0.775, 1.097, 10.391], [1.023, 4.252, 9.345], [4.17, 5.108, 10.118], [1.397, 9.632, 4.829], [9.452, 8.886, 9.334], [4.436, 1.13, 6.423], [0.437, 5.913, 2.917], [7.223, 3.11, 9.553], [5.415, 6.729, 3.642], [6.906, 7.627, 5.876], [7.524, 2.891, 2.151], [9.386, 4.489, 1.037], [10.146, 7.681, 7.072], [8.612, 0.429, 1.687], [8.8, 3.196, 6.86], [8.151, 5.143, 4.214], [3.205, 6.0, 7.713]], "B": [[0.532, 10.465, 7.713], [7.551, 0.39, 9.68], [7.275, 8.905, 2.178], [9.27, 9.113, 5.368], [6.059, 6.21, 8.367], [6.416, 2.946, 5.494]], "O": [[1.261, 2.838, 10.412], [0.392, 7.304, 1.951], [9.096, 4.531, 5.724], [5.346, 2.639, 6.205], [1.886, 0.658, 4.259], [0.496, 4.539, 1.79], [1.466, 5.383, 4.257], [4.29, 5.533, 4.205], [0.462, 0.722, 8.738], [6.485, 6.711, 7.221], [2.99, 8.952, 4.963], [10.137, 4.85, 9.949], [10.585, 8.651, 5.317], [8.722, 10.224, 4.95], [3.127, 1.969, 7.289], [4.836, 6.493, 0.371], [6.552, 3.94, 4.513], [4.252, 1.336, 0.097], [8.08, 9.877, 9.108], [6.555, 9.609, 3.042], [3.41, 7.585, 7.141], [4.787, 5.696, 8.491], [1.058, 0.097, 6.446], [5.768, 2.914, 2.117], [4.356, 10.107, 7.076], [8.178, 4.038, 8.342], [7.988, 1.434, 3.002], [7.602, 2.289, 5.756], [3.488, 4.062, 0.893], [4.538, 8.044, 2.839], [7.427, 0.457, 0.46], [5.611, 3.79, 10.072], [1.971, 0.113, 0.557], [6.038, 5.548, 2.362], [3.075, 4.66, 6.561], [9.296, 7.243, 8.646], [8.172, 3.186, 0.491], [3.904, 0.104, 2.399], [10.308, 9.1, 0.207], [6.893, 6.135, 9.467], [10.219, 1.052, 1.219], [6.709, 8.012, 1.267], [8.712, 9.2, 2.153], [0.561, 9.709, 2.858], [0.951, 3.576, 7.781], [3.789, 3.188, 3.824], [7.2, 1.495, 8.944], [8.559, 8.186, 6.171], [8.54, 4.2, 2.731], [9.697, 6.126, 4.022], [4.167, 9.289, 0.192], [5.391, 8.443, 5.319], [2.516, 5.28, 9.251], [7.033, 6.604, 4.456], [9.836, 1.91, 6.321], [0.522, 6.303, 6.788], [10.319, 1.649, 3.916], [4.556, 0.623, 4.672], [1.68, 3.085, 5.406], [2.053, 2.098, 2.339], [0.008, 9.182, 7.952], [8.41, 5.916, 0.641]], "Si": [[10.383, 8.747, 1.767], [3.99, 8.78, 6.255], [3.561, 0.051, 0.752], [2.262, 3.241, 6.939]]}}, "run_times": ["melt and quench on the learned potential PET-MAD-S 1.6 (with VASP's single points, to correct its pressure), 6 runs (102 atoms): 6,378 to 6,728 s each on 4 vCPUs (AMD EPYC).", "r²SCAN+rVV10 relaxation in VASP, 6 runs (102 atoms): 224 to 425 s each on 16 vCPUs (AMD EPYC).", "r²SCAN response to a field in VASP, 4 runs (102 atoms): 719 to 1,046 s each on 16 vCPUs (AMD EPYC, Intel Xeon).", "r²SCAN+rVV10 force constants in VASP, 4 runs (102 atoms): 455 to 771 s each on 16 vCPUs (AMD EPYC).", "r²SCAN+rVV10 elastic constants in VASP, 6 runs (102 atoms): 579 to 1,061 s each on 16 vCPUs (AMD EPYC, Intel Xeon).", "HSE06 levels in VASP, 4 runs (102 atoms): 89 to 170 s each on 16 vCPUs (AMD EPYC, Intel Xeon).", "r²SCAN optical spectrum in VASP, 4 runs (102 atoms): 528 to 660 s each on 16 vCPUs (AMD EPYC)."]}